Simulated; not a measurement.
{"formula": "RhCu2Zn5", "space_group": "I4/mmm", "property": "relaxed structure and formation energy", "method": {"name": "r²SCAN", "program": "dft", "known_error": "On alloys and other crystals with few anions or none in our tests, it missed measured formation enthalpies by 0.05 eV per atom and volumes by 1.5% on average. Its competing phases and elements may have used any of our builds. Put on one zero, their energies agreed within 0.13 meV per atom in nine of ten, but about one magnetic run in fifty ended in another state."}, "notes": ["A learned potential took the relaxation's first steps, and DFT finished it. No distortion of lower symmetry was looked for, except any that an order of spins or orbitals brings, so the crystal may be unstable against one.", "The hull is built from a list of measured and predicted phases of these elements, in the same method. Most of those were relaxed by a learned potential and then loosely by DFT, which in a few left the potential's cell as it was.", "In our tests the cohesive energies of 22 transition metals missed by 0.4 eV per atom on average, and a compound carries its elements' errors in proportion.", "The states at the Fermi level are averaged over about 0.1 eV.", "A label such as Zn1 counts that element's sites, in the structure's order.", "The formation energy is relative to fcc Rh, fcc Cu and hcp Zn.", "Our list of phases has no other structure of this formula, so none was compared."], "values": {"formation_energy_eV_per_atom": -0.241, "energy_above_hull_meV_per_atom": 9, "cohesive_energy_eV_per_atom": 2.81, "band_gap_eV": 0.0, "states_at_fermi_level_per_eV_per_atom": 0.26, "unenhanced_sommerfeld_coefficient_mJ_per_K2_per_mol_of_atoms": 0.61, "density_g_per_cm3": 8.93, "volume_Å3_per_atom": 12.94, "magnetic_order": "none", "dimensions_of_bonding": 3, "is_polar": false, "nearest_neighbours_Å": {"Cu–Zn": 2.53, "Rh–Zn": 2.66, "Zn–Zn": 2.66}, "neighbours": {"Rh": "12 Zn (8 at 2.66 and 4 at 2.68 Å) [cuboctahedron]", "Cu": "8 Zn (4 at 2.53 and 4 at 2.60 Å) and 4 Cu at 2.68 Å [cuboctahedron]", "Zn1": "8 Zn at 2.66 Å and 4 Rh at 2.68 Å [cuboctahedron]", "Zn2": "4 Cu (2 at 2.53 and 2 at 2.60 Å), 2 Rh at 2.66 Å and 6 Zn (2 at 2.66 and 4 at 2.68 Å) [cuboctahedron]"}, "shortest_distances_of_other_pairs_Å": {"Rh–Cu": 3.55, "Rh–Rh": 3.79}, "lowest_mixture_of_other_formulas": [{"formula": "Cu5Zn8", "space_group": "I-43m", "share_of_atoms": 0.5, "formation_energy_eV_per_atom": -0.126, "structure_is_from": "the Materials Project"}, {"formula": "RhZn3", "space_group": "I4/mmm", "share_of_atoms": 0.269, "formation_energy_eV_per_atom": -0.386, "structure_is_from": "Alexandria"}, {"formula": "RhCuZn2", "space_group": "P4/mmm", "share_of_atoms": 0.231, "formation_energy_eV_per_atom": -0.36, "structure_is_from": "OQMD"}], "energy_above_that_mixture_meV_per_atom": 9}, "structure": {"cell": {"a": 3.793, "c": 14.391}, "sites": [["Rh", "2a", 0, 0, 0], ["Cu", "4e", 0, 0, 0.2467], ["Zn", "2b", 0, 0, 0.5], ["Zn", "8g", 0, 0.5, 0.13]], "relaxed_in": "r²SCAN", "before_relaxation": {"source": "a calculated one from the Alexandria database", "space_group": "I4/mmm", "cell": {"a": 3.858, "c": 14.563}, "sites": [["Rh", "2a", 0, 0, 0], ["Cu", "4e", 0, 0, 0.2467], ["Zn", "2b", 0, 0, 0.5], ["Zn", "8g", 0, 0.5, 0.13]]}}, "notes_on_the_results": {"notes": ["The relaxed crystal is itself among the listed phases, one from Alexandria.", "No lower state came from starting with parallel or opposed spins."]}, "run_times": {"relaxation_and_ground_state": ["The learned potential PET-MAD, first guess at the structure, which DFT may not use (8 atoms): 16 s on 4 vCPUs (AMD EPYC).", "r²SCAN single point, 9 runs: from 5 s (8 atoms, 392 k-points, light settings) to 20 s (16 atoms, 196 k-points, spin-polarised, light settings) on 4 vCPUs, summing to 94 s.", "r²SCAN single point, 2 runs (16 atoms, spin-polarised, light settings): 11 s (200 k-points) and 15 s (288 k-points) on 16 vCPUs (AMD EPYC).", "r²SCAN relaxation (8 atoms, 400 k-points, 6 steps): 17 s on 4 vCPUs (Intel Xeon).", "r²SCAN relaxation (8 atoms, 972 k-points, 5 steps): 14 s on 16 vCPUs (AMD EPYC).", "r²SCAN single point with band energies (8 atoms, 512 k-points, bands at 184 k-points): 18 s on 4 vCPUs (AMD EPYC).", "Together these used 20 vCPU-minutes."]}}